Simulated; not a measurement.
{"formula": "Sr2Mn(BO3)2", "space_group": "R-3m", "property": "lattice thermal conductivity", "of": {"temperature_K": 300}, "method": {"name": "harmonic phonons by finite displacements in r²SCAN+U", "program": "Our DFT code for the forces and phonopy 4.13 for the interpolation, with our own scripts for the force constants and sums", "known_error": "In our tests of r²SCAN, 11 of 136 crystals with a measured structure had an imaginary mode, and in 7 crystals whose lowest mode was at 20i to 73i cm⁻¹, VASP's lay within 9 cm⁻¹ of it."}, "notes": ["Its magnetic state has less symmetry than its space group, as has any distortion that comes with it, which can split modes, and where it makes two kinds of one named point, the softer is listed.", "The remaining notes are on the crystal's structure and ground state.", "In our tests on oxides of divalent Mn or Ni, the gap in r²SCAN with a U was mostly too narrow, by up to 1.8 eV.", "r²SCAN+U can choose the wrong magnetic order, or give one to a crystal that really has none."], "caution": "Some of these results are doubtful; see the notes after them.", "structure": {"cell": {"a": 5.233, "c": 16.547}, "sites": [["Sr", "6c", 0, 0, 0.2174], ["Mn", "3a", 0, 0, 0], ["B", "6c", 0, 0, 0.4179], ["O", "18h", 0.1521, 0.8479, 0.5816]], "relaxed_in": "r²SCAN+U (U = 1.7 eV on Mn)", "starting_structure": "a calculated one from the Open Quantum Materials Database"}, "values": {"conductivity_W_per_m_K": null}, "ground_state": {"method": "r²SCAN+U", "program": "our DFT code", "energy_above_hull_meV_per_atom": 24, "magnetic_order": "antiferromagnetic"}, "notes_on_the_results": {"notes": ["No conductivity was calculated, since the Boltzmann equation needs every phonon to be real.", "There are imaginary modes at 1 of the 6 wavevectors that were calculated. The lowest calculated mode is 27i cm⁻¹ at Γ. It has 79% of its kinetic energy on O and 14% on Sr. O moves furthest. So the crystal would distort at 0 K, unless zero-point motion prevents it. Heat can make such a structure stable, which harmonic phonons can't show.", "The remaining notes are on the crystal's structure and ground state.", "The crystal lies 24 meV per atom above another structure of this formula, one from OQMD in space group C2/m."]}, "run_times": {"this_property": ["Our DFT code, r²SCAN+U single point, 92 runs (spin-polarised): from 12 s (22 atoms, 64 k-points) to 76 s (44 atoms, 32 k-points) on 16 vCPUs, summing to 55 min.", "Our DFT code, PBEsol+U single point (22 atoms, 36 k-points, spin-polarised): 17 s on 4 vCPUs (Intel Xeon).", "Our DFT code, PBEsol+U single point (22 atoms, 150 k-points, spin-polarised): 8 s on 16 vCPUs (AMD EPYC).", "Our DFT code, PBEsol+U relaxation (22 atoms, 36 k-points, spin-polarised, 13 steps): 16 s on 16 vCPUs (AMD EPYC).", "Our DFT code, PBEsol+U single point with band energies, 2 runs (22 atoms, 150 k-points, spin-polarised): 12 s (bands at 5 k-points) and 24 s (bands at 99 k-points) on 16 vCPUs (AMD EPYC).", "Our DFT code, PBEsol+U DFPT permittivity and Born charges with their ground state (22 atoms, 36 k-points, further k-points of its own for the field's response, spin-polarised): 32 s on 16 vCPUs (AMD EPYC).", "phonopy, phonon spectrum and thermal properties from given force constants (11 atoms): 6 s on 4 vCPUs (AMD EPYC).", "phonopy, phonon density of states from given force constants (11 atoms): 11 s on 4 vCPUs (Intel Xeon).", "Together these used 15 vCPU-hours."]}}